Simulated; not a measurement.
{"formula": "Ba2AgGa4Al3", "space_group": "P-4m2", "property": "relaxed structure and formation energy", "method": {"name": "r²SCAN", "program": "dft", "known_error": "On alloys and other crystals with few anions or none in our tests, it missed measured formation enthalpies by 0.05 eV per atom and volumes by 1.5% on average. Its competing phases and elements may have used any of our builds. Put on one zero, their energies agreed within 0.13 meV per atom in nine of ten, but about one magnetic run in fifty ended in another state."}, "notes": ["A learned potential took the relaxation's first steps, and DFT finished it. No distortion of lower symmetry was looked for, except any that an order of spins or orbitals brings, so the crystal may be unstable against one.", "The hull is built from a list of measured and predicted phases of these elements, in the same method. Most of those were relaxed by a learned potential and then loosely by DFT, which in a few left the potential's cell as it was.", "In our tests the cohesive energies of 22 transition metals missed by 0.4 eV per atom on average, and a compound carries its elements' errors in proportion.", "The states at the Fermi level are averaged over about 0.1 eV.", "A label such as Ga1 counts that element's sites, in the structure's order.", "The formation energy is relative to bcc Ba, fcc Ag, α-Ga and fcc Al.", "Our list of phases has no other structure of this formula, so none was compared."], "values": {"formation_energy_eV_per_atom": -0.394, "energy_above_hull_meV_per_atom": 35, "cohesive_energy_eV_per_atom": 3.3, "band_gap_eV": 0.0, "states_at_fermi_level_per_eV_per_atom": 0.35, "unenhanced_sommerfeld_coefficient_mJ_per_K2_per_mol_of_atoms": 0.82, "density_g_per_cm3": 5.39, "volume_Å3_per_atom": 22.88, "magnetic_order": "none", "dimensions_of_bonding": 3, "is_polar": false, "nearest_neighbours_Å": {"Ga–Al": 2.67, "Ag–Ga": 2.69, "Ba–Al": 3.48}, "neighbours": {"Ba": "6 Al (4 at 3.48 and 2 at 3.61 Å), 8 Ga (4 at 3.50 and 4 at 3.55 Å) and 2 Ag at 3.61 Å", "Ag": "4 Ga at 2.69 Å, 4 Al at 3.22 Å and 4 Ba at 3.61 Å [distorted cuboctahedron]", "Ga1 and Ga2": "4 Al at 2.68 Å, 4 Ga at 3.22 Å and 4 Ba at 3.55 Å [distorted cuboctahedron]", "Ga3": "3 Al (1 at 2.67 and 2 at 2.69 Å), 2 Ag at 2.69 Å and 4 Ba at 3.50 Å", "Al1": "4 Ga at 2.69 Å, 4 Ag at 3.22 Å and 4 Ba at 3.61 Å [distorted cuboctahedron]", "Al2": "5 Ga (1 at 2.67 and 4 at 2.68 Å) and 4 Ba at 3.48 Å"}, "lowest_mixture_of_other_formulas": [{"formula": "BaGa2Al2", "space_group": "I4/mmm", "share_of_atoms": 0.5, "formation_energy_eV_per_atom": -0.438, "structure_is_from": "the Materials Project"}, {"formula": "Ba2Ag5Al5", "space_group": "Amm2", "share_of_atoms": 0.24, "formation_energy_eV_per_atom": -0.306, "structure_is_from": "the Materials Project"}, {"formula": "BaGa4", "space_group": "I4/mmm", "share_of_atoms": 0.2, "formation_energy_eV_per_atom": -0.509, "structure_is_from": "the Materials Project"}, {"formula": "BaGa2", "space_group": "P6/mmm", "share_of_atoms": 0.06, "formation_energy_eV_per_atom": -0.577, "structure_is_from": "the Materials Project"}], "energy_above_that_mixture_meV_per_atom": 35}, "structure": {"cell": {"a": 4.553, "c": 11.035}, "sites": [["Ba", "2g", 0, 0.5, 0.2536], ["Ag", "1a", 0, 0, 0], ["Ga", "1c", 0.5, 0.5, 0.5], ["Ga", "1d", 0, 0, 0.5], ["Ga", "2g", 0, 0.5, 0.8701], ["Al", "1b", 0.5, 0.5, 0], ["Al", "2g", 0, 0.5, 0.6278]], "relaxed_in": "r²SCAN", "before_relaxation": {"source": "a calculated one from the Alexandria database", "space_group": "P-4m2", "cell": {"a": 4.597, "c": 11.058}, "sites": [["Ba", "2g", 0, 0.5, 0.2553], ["Ag", "1a", 0, 0, 0], ["Ga", "1c", 0.5, 0.5, 0.5], ["Ga", "1d", 0, 0, 0.5], ["Ga", "2g", 0, 0.5, 0.8685], ["Al", "1b", 0.5, 0.5, 0], ["Al", "2g", 0, 0.5, 0.6271]]}}, "notes_on_the_results": {"notes": ["No lower state came from starting with parallel or opposed spins."]}, "run_times": {"relaxation_and_ground_state": ["The learned potential PET-MAD, first guess at the structure, which DFT may not use (10 atoms): 11 s on 4 vCPUs (Intel Xeon).", "r²SCAN single point, 7 runs (10 atoms): from 10 s (144 k-points, light settings) to 20 s (144 k-points, spin-polarised, light settings) on 4 vCPUs (AMD EPYC), summing to 2.0 min.", "r²SCAN single point, 3 runs (20 atoms, 72 k-points, spin-polarised, light settings): 13 to 20 s each on 16 vCPUs (AMD EPYC), summing to 52 s.", "r²SCAN relaxation (10 atoms, 192 k-points, 6 steps): 13 s on 16 vCPUs (AMD EPYC).", "r²SCAN single point with band energies (10 atoms, 196 k-points, bands at 121 k-points): 11 s on 16 vCPUs (AMD EPYC).", "Together these used 29 vCPU-minutes."]}}